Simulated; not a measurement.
{"reaction": "[Ge(H₂O)₄]²⁺ + F⁻ ⇌ [GeF(H₂O)₂]⁺ + 2 H₂O", "what": "Binding of F⁻, to give Ge(II) with 1 × fluoride, at a net charge of +1", "ligand": {"name": "fluoride", "as_a_neutral_molecule": "HF", "SMILES_without_its_movable_protons,_and_with_its_donors_numbered": "[F-:1]"}, "about": "An equilibrium in water at 25 °C and infinite dilution, of the sort that decides what wet etches, cleans and polishes dissolve and keep in solution. A complex here has one central atom, and is given in its lowest form found, with whatever number of bound waters that has. Ions and ligands are crossed to fill series, so many of these species would really precipitate, polymerise or react further, or form too slowly to be seen, and none of that is considered.", "series": ["Binding of F⁻, to give M(II) with 1 × fluoride, at a net charge of +1", "Binding of L, with a charge of −1, to give Ge(II) with 1 × L, at a net charge of +1", "Binding of F⁻, to give Ge(II) with n × fluoride, at a net charge of +2 − n"], "method": {"solvent": "There are two models of the water, both inside a continuum. The fuller one gives each solute 12 explicit outer waters, beyond any that are bound to its centre. The other has no outer waters. The continuum has no hydrogen bonds, and hydrates small or highly charged ions too weakly, so without outer waters a reaction that neutralises charge is often too favourable by many powers of ten.", "structures": "The learned potential OrbMol-v2, with a cheap continuum and corrections from DFT, searched the number of bound waters, the donors, the protons' places, the shape and the conformation. The lowest forms were then relaxed in B3LYP-D4 by PySCF, in C-PCM water with SMD's radii, with def2-SVP on H to F, def2-TZVP on heavier atoms (less the main groups' f functions), and diffuse functions on N, chalcogens and halogens. They were ranked by their free energy in ωB97M-V, the main method, less 8 kJ/mol for each bound water, which is our estimate of its gain from outer waters. The lowest was given outer waters, as were any close second and any likely form with one or two more bound waters, which may last only among outer ones. The lowest of those was then taken, by that method and the potential's vibrations, or by DFT's own where those were in doubt. It's used in every method. The model with no outer waters uses the form from which that cluster was begun, which needn't be its own lowest. Except under its clusters, a species is described below as it is with no outer waters.", "outer_waters": "The learned potential searched about 250 arrangements of the outer waters on that form, and B3LYP-D4 relaxed the whole of the likeliest cluster in which the solute keeps its protons and ligands. Its vibrations are from one-sided differences of DFT's forces, less the potential's estimate of their anharmonic error. A solute X has the chemical potential of X(H₂O)₁₂, less that of (H₂O)₁₂ at a twelfth of the liquid's concentration. One minimum so stands for the liquid's many arrangements. Bound waters may come off as it relaxes, which leaves more than 12 outer ones, and those further ones are subtracted at water's own chemical potential. The solute's conformation isn't searched again among the waters, so it may keep an inner hydrogen bond that they would really open. A free ligand, or an ion with only water's ligands, usually has the mean of two or three independent searches. Any CCSD(T) value with outer waters is ωB97M-V's, plus what CCSD(T) changes in the reaction without them, in which each proton is for this counted as H₃O⁺ less H₂O. There is none if a species has another form among the waters.", "free_energies": "All methods share the terms for nuclear motion: a rigid rotor with B3LYP-D4's unscaled harmonic vibrations, from differences of its forces, with Grimme's free-rotor entropy for modes under about 100 cm⁻¹. Small imaginary wavenumbers, which waters' nearly free turns often give, count as real. The terms include the spin's multiplicity and the symmetry number, which for a complex and its clusters is that of its donors on the nearest ideal polyhedron, halved if it's chiral and its ligand isn't. A linear complex has the whole molecule's, if that is larger. Other forms, conformers and orbital degeneracy aren't counted. Solutes are at 1 mol/L, and water is the pure liquid.", "energies": "Final energies are single points by PySCF, in the def2-TZVPD basis with density fitting, in SMD's continuum of water at 25 °C, with SMD18's radii for Br and I and at least 2 Å for each metal. Elements past Kr have def2's scalar-relativistic core potentials, and there is no other relativity, no spin–orbit coupling and no counterpoise correction. The second continuum is C-PCM, with 1.2 times the van der Waals radii (1.32 Å for H, and at least 2.4 Å for metals) and no surface tensions. The values in a vacuum are on the same structures. There most ions with two or more negative charges don't bind their last electrons, which only the basis holds in. CCSD(T) is a composite estimate of its basis limit in a vacuum, with ωB97M-V's solvation energy added: Hartree–Fock in quadruple zeta, MP2's correlation extrapolated from triple and quadruple zeta (both by PySCF), and Psi4's DLPNO-CCSD(T) less its local MP2 in triple zeta, with its normal cut-offs, but for a tight one on pairs and looser ones on triples. The bases are jun-cc-pV(n+d)Z for H, B to F and Al to Cl, cc-pwCVnZ for the d block, and aug-cc-pwCVnZ less its highest diffuse shell for the heavier p block, with core potentials from Cu on. The d block's outer cores and the heavier p block's d shells are correlated, and other cores are frozen. On 14 small reactions of ours, the local approximation was 0.014 eV (0.6% of their mean size) from canonical CCSD(T) on average, and at most 0.04 eV (3%), and bound every complex a little too weakly.", "water": "With outer waters, a water molecule's chemical potential is the step from (H₂O)₁₂ to (H₂O)₁₃, by the means of about 16 searches of each. Without them, it's that of one molecule in the continuum, at 55.34 mol/L.", "properties": "Charges, spins and Wiberg's bond orders are of ωB97M-V's orbitals in SMD, in intrinsic atomic orbitals that are built on the free atoms' Hartree–Fock orbitals. The frontier levels are that calculation's too, where the lowest empty one is often a diffuse state, and the dipole is about the centre of mass.", "tests": "Of 464 species that were searched again with twice the starts, 13 came out over 14 kJ/mol lower with outer waters, which is 2.5 powers of ten in a constant, and 13 as much higher. The largest fall was 25 kJ/mol. Of 925 searches of outer waters on ions that had several, 1 ended over 25 kJ/mol above their middle one, or the lower of two. Such a stray is left out, but wouldn't be noticed in a complex with a ligand, which nearly always has only one. In 189 reactions with no outer waters, ωB97M-V/def2-QZVPPD was 2.9 kJ/mol from the main method on average (4.2% of their free energies' mean size). In 189 reactions with no outer waters, ωB97M-V by Psi4 was 0.9 kJ/mol from the main method on average (1.3% of their free energies' mean size).", "runs": "The runs below include those on rival forms, whose warnings needn't apply to the forms that are used."}, "results": [{"model": "with 12 outer waters", "equation": "[Ge(H₂O)₄]²⁺ + F⁻ ⇌ [GeF(H₂O)₂]⁺ + 2 H₂O", "known_error": "Against 553 binding constants that were measured, or follow from measured constants, ωB97M-V's values with 12 outer waters were 2.5 powers of ten off on average (50% of their mean size), with a mean error of +1.8. The other methods' average misses were: PBE0-D3(BJ) 3.3, r²SCAN-D4 2.9, CCSD(T) 2.5 (on 131). Between like-charged cases that differ only in the ion or the ligand, the 2741 changes were off by 67% of their measured mean size, and 92% of the 1754 of a power of ten or more had the right sign. Within one oxidation state, the 2708 changes were off by 67% of their measured mean size, and 92% of the 1736 of a power of ten or more had the right sign. The check of ωB97M-V, whose marks were 2 powers of ten, 50% and 85%, was missed. For the 270 with a ligand that we class, like this one, as binding by one donor, the mean error was +0.3, with a standard deviation of 1.9. For the 137 with this case's charges, the mean error was +1.3, with a standard deviation of 2.0. For the 44 with this ligand, the mean error was +0.1, with a standard deviation of 1.5. Too few have this ion to give an error for those.", "scatter": "Independent searches of one solute's outer waters scatter by about 6 kJ/mol, which here is a standard deviation of about 1.4 in the value.", "log₁₀ K of binding": {"ωB97M-V": 8.8, "PBE0-D3(BJ)": 8.9, "r²SCAN-D4": 8.7}, "agreement": "The 3 methods agree in sign, and span 0.2, or 2% of ωB97M-V's value. They share the structures and the model of the water, whose errors aren't in that spread."}, {"model": "with no outer waters", "equation": "[Ge(H₂O)₄]²⁺ + F⁻ ⇌ [GeF(H₂O)₂]⁺ + 2 H₂O", "known_error": "Against 553 binding constants that were measured, or follow from measured constants, ωB97M-V's values with no outer waters were 9.3 powers of ten off on average (185% of their mean size), with a mean error of +9.3. The other methods' average misses were: PBE0-D3(BJ) 10.0, r²SCAN-D4 10.1, LC-ωPBE-D3(BJ) 10.4, CCSD(T) 9.1 (on 188). Between like-charged cases that differ only in the ion or the ligand, the 2741 changes were off by 121% of their measured mean size, and 93% of the 1754 of a power of ten or more had the right sign. Within one oxidation state, the 2708 changes were off by 120% of their measured mean size, and 93% of the 1736 of a power of ten or more had the right sign. The check of ωB97M-V, whose marks were 2 powers of ten, 50% and 85%, was missed. For the 270 with a ligand that we class, like this one, as binding by one donor, the mean error was +6.9, with a standard deviation of 5.1. For the 137 with this case's charges, the mean error was +7.7, with a standard deviation of 4.2. For the 44 with this ligand, the mean error was +14.4, with a standard deviation of 3.7. Too few have this ion to give an error for those.", "log₁₀ K of binding": {"ωB97M-V": 27.9, "PBE0-D3(BJ)": 28.1, "r²SCAN-D4": 28.9, "LC-ωPBE-D3(BJ)": 28.3, "CCSD(T)": 30.5}, "agreement": "The 5 methods agree in sign, and span 2.6, or 9% of ωB97M-V's value. They share the structures and the model of the water, whose errors aren't in that spread.", "in_another_continuum": {"ωB97M-V in C-PCM": 31.5}}], "free_energy's_parts_kJ_per_mol": {"ωB97M-V energy in a vacuum": -1059.6, "ωB97M-V SMD solvation": 930.9, "B3LYP-D4 nuclear motion, with spin and symmetry": -30.7, "total with no outer waters": -159.4, "ωB97M-V change to the model with outer waters": 109.1, "total with 12 outer waters": -50.3}, "species": [{"species": "[Ge(H₂O)₄]²⁺", "spin": "singlet", "coordination_number": 4, "shape": "distorted seesaw", "bonds_to_the_centre": [{"donor": "H₂O", "B3LYP-D4_lengths_Å": [2.044, 2.076, 2.271, 2.273], "ωB97M-V_bond_orders": [0.49, 0.47, 0.32, 0.33]}], "ωB97M-V_charges_e": {"Ge": 1.07, "H₂O, on average": 0.23}, "most_positive_proton": {"on": "O", "ωB97M-V_charge_e": 0.459, "B3LYP-D4_bond_length_Å": 0.976}, "ωB97M-V_levels_eV": {"highest filled": -10.765, "lowest empty": 0.534}, "ωB97M-V_dipole_D": 6.5, "ωB97M-V_SMD_solvation_energy_kJ_per_mol": -983.4, "CCSD_T1_diagnostic": 0.0112, "B3LYP-D4_zero_point_energy_kJ_per_mol": 257.7, "symmetry_number": 2, "searched": {"relaxations by the learned potential": 264, "constitutions ranked by DFT": 8, "forms that DFT began to relax": 6}, "other_forms": [{"form": "[Ge(H₂O)₅]²⁺", "spin": "singlet", "shape": "square pyramidal", "donors": {"H₂O": 5}, "free_energy_above_it_with_no_outer_waters_kJ_per_mol": {"ωB97M-V": 10.6, "PBE0-D3(BJ)": 9.4, "r²SCAN-D4": 7.6, "LC-ωPBE-D3(BJ)": 15.4}}, {"form": "[Ge(H₂O)₃]²⁺", "spin": "singlet", "shape": "trigonal pyramidal", "donors": {"H₂O": 3}, "free_energy_above_it_with_no_outer_waters_kJ_per_mol": {"ωB97M-V": 7.1, "PBE0-D3(BJ)": 8.3, "r²SCAN-D4": 10.9, "LC-ωPBE-D3(BJ)": 2.9}}], "its_clusters_with_outer_waters": [{"hydrogen_bonds_given_to_the_outer_waters": 8, "hydrogen_bonds_taken_from_them": 2, "ωB97M-V_charge_on_them_e": 0.69, "B3LYP-D4_bonds_to_the_centre_Å": {"H₂O": [2.003, 2.029, 2.2, 2.402]}, "ωB97M-V_chemical_potential_less_that_with_no_outer_waters_kJ_per_mol": -45.5}, {"its_form_in_this_cluster": {"form": "[Ge(H₂O)₃]²⁺", "spin": "singlet", "shape": "trigonal pyramidal", "donors": {"H₂O": 3}}, "hydrogen_bonds_given_to_the_outer_waters": 6, "hydrogen_bonds_taken_from_them": 0, "ωB97M-V_charge_on_them_e": 0.71, "B3LYP-D4_bonds_to_the_centre_Å": {"H₂O": [1.958, 1.982, 1.991]}, "ωB97M-V_chemical_potential_less_that_with_no_outer_waters_kJ_per_mol": -56.8}]}, {"species": "F⁻", "spin": "singlet", "ωB97M-V_most_negative_donor's_charge_e": -1.0, "ωB97M-V_levels_eV": {"highest filled": -10.196, "lowest empty": 3.901}, "ωB97M-V_dipole_D": 0.0, "ωB97M-V_SMD_solvation_energy_kJ_per_mol": -358.7, "CCSD_T1_diagnostic": 0.0207, "B3LYP-D4_zero_point_energy_kJ_per_mol": 0.0, "symmetry_number": 1, "its_clusters_with_outer_waters": [{"hydrogen_bonds_given_to_the_outer_waters": 0, "hydrogen_bonds_taken_from_them": 5, "ωB97M-V_charge_on_them_e": -0.36, "ωB97M-V_chemical_potential_less_that_with_no_outer_waters_kJ_per_mol": -73.5}, {"hydrogen_bonds_given_to_the_outer_waters": 0, "hydrogen_bonds_taken_from_them": 4, "ωB97M-V_charge_on_them_e": -0.35, "ωB97M-V_chemical_potential_less_that_with_no_outer_waters_kJ_per_mol": -68.4}, {"hydrogen_bonds_given_to_the_outer_waters": 0, "hydrogen_bonds_taken_from_them": 4, "ωB97M-V_charge_on_them_e": -0.33, "ωB97M-V_chemical_potential_less_that_with_no_outer_waters_kJ_per_mol": -70.5}]}, {"species": "[GeF(H₂O)₂]⁺", "spin": "singlet", "coordination_number": 3, "shape": "trigonal pyramidal", "bonds_to_the_centre": [{"donor": "F", "B3LYP-D4_lengths_Å": [1.813], "ωB97M-V_bond_orders": [0.67]}, {"donor": "H₂O", "B3LYP-D4_lengths_Å": [2.092, 2.093], "ωB97M-V_bond_orders": [0.45, 0.45]}], "ωB97M-V_charges_e": {"Ge": 1.1, "F": -0.6, "H₂O, on average": 0.25}, "most_positive_proton": {"on": "O", "ωB97M-V_charge_e": 0.454, "B3LYP-D4_bond_length_Å": 0.976}, "ωB97M-V_levels_eV": {"highest filled": -10.818, "lowest empty": 0.732}, "ωB97M-V_dipole_D": 9.63, "ωB97M-V_SMD_solvation_energy_kJ_per_mol": -349.7, "CCSD_T1_diagnostic": 0.0132, "B3LYP-D4_zero_point_energy_kJ_per_mol": 134.0, "symmetry_number": 1, "searched": {"relaxations by the learned potential": 132, "constitutions ranked by DFT": 6, "forms that DFT began to relax": 6}, "other_forms": [{"form": "[GeF(H₂O)₃]⁺", "spin": "singlet", "shape": "seesaw", "donors": {"F": 1, "H₂O": 3}, "free_energy_above_it_with_no_outer_waters_kJ_per_mol": {"ωB97M-V": 4.2, "PBE0-D3(BJ)": 4.3, "r²SCAN-D4": 1.1, "LC-ωPBE-D3(BJ)": 8.6}}, {"form": "[GeF(H₂O)₄]⁺", "spin": "singlet", "shape": "square pyramidal", "donors": {"F": 1, "H₂O": 4}, "free_energy_above_it_with_no_outer_waters_kJ_per_mol": {"ωB97M-V": 20.3, "PBE0-D3(BJ)": 19.9, "r²SCAN-D4": 16.4, "LC-ωPBE-D3(BJ)": 28.7}}], "B3LYP-D4_harmonic_wavenumbers_cm⁻¹": "126 133 164 190 207 298 323 442 476 560 694 716 1584 1589 3683 3685 3764 3764", "B3LYP-D4_atoms_Å": "Ge 0.000 0.000 0.000; F 0.203 1.341 -1.204; O -1.545 -0.734 -1.207; O -1.338 1.241 1.025; H -1.818 0.841 1.774; H -2.061 -1.480 -0.848; H -2.187 -0.099 -1.578; H -1.992 1.748 0.507", "forms_compared_with_outer_waters": {"about": "Each is from its own search, and as DFT left it. Their free energies are by ωB97M-V and the learned potential's vibrations, and are unsure by about 10 kJ/mol. ", "forms": [{"form": "[GeF(H₂O)₂]⁺", "spin": "singlet", "shape": "trigonal pyramidal", "donors": {"F": 1, "H₂O": 2}, "free_energy_kJ_per_mol": 0}, {"form": "[GeF(H₂O)₃]⁺", "spin": "singlet", "shape": "seesaw", "donors": {"F": 1, "H₂O": 3}, "free_energy_kJ_per_mol": 3}]}, "its_clusters_with_outer_waters": [{"hydrogen_bonds_given_to_the_outer_waters": 4, "hydrogen_bonds_taken_from_them": 1, "ωB97M-V_charge_on_them_e": 0.42, "B3LYP-D4_bonds_to_the_centre_Å": {"F": [1.853], "H₂O": [2.009, 2.013]}, "ωB97M-V_chemical_potential_less_that_with_no_outer_waters_kJ_per_mol": -30.9}], "the_first_cluster's_B3LYP-D4_atoms_Å": "Ge 0.000 0.000 0.000; F 0.554 1.304 -1.194; O -0.323 -1.259 -1.537; O -1.878 0.706 -0.107; H -2.515 0.068 0.353; H -1.151 -1.837 -1.412; H -0.417 -0.833 -2.453; H -2.241 0.852 -1.053; O 0.680 5.732 -2.262; H -0.261 5.927 -2.028; H 1.167 5.784 -1.426; O -2.538 -2.604 -1.215; H -2.509 -3.587 -1.317; H -3.155 -2.259 -1.905; O 0.140 3.195 -3.129; H 0.272 2.570 -2.387; H 0.459 4.076 -2.808; O -3.338 -1.184 0.970; H -4.301 -1.073 0.971; H -3.144 -1.828 0.243; O -2.400 -5.331 -1.408; H -1.690 -5.629 -1.999; H -3.203 -5.738 -1.771; O -2.529 3.662 -3.181; H -1.552 3.491 -3.254; H -2.829 3.846 -4.085; O -2.030 6.064 -1.847; H -2.321 5.226 -2.277; H -2.322 5.989 -0.926; O -4.095 -1.338 -3.087; H -3.835 -0.408 -2.888; H -5.064 -1.361 -3.074; O -2.417 -1.939 -5.211; H -2.155 -2.871 -5.156; H -3.106 -1.824 -4.516; O -2.774 1.000 -2.513; H -2.849 1.954 -2.755; H -2.024 0.652 -3.063; O 0.828 1.550 -5.192; H 0.697 2.249 -4.505; H 1.777 1.351 -5.176; O -0.773 -0.213 -3.876; H -0.150 0.338 -4.414; H -1.240 -0.847 -4.474"}], "run_times": ["a search by a learned potential (OrbMol-v2, with a cheap continuum), with single points by B3LYP-D4 in C-PCM water in PySCF, 2 runs (3 to 16 atoms): 18 to 63 s each on 8 vCPUs (AMD EPYC, Intel Xeon).", "relaxation of the likeliest forms by B3LYP-D4 in C-PCM water, in PySCF, 2 runs (14 to 16 atoms): 259 to 370 s each on 8 vCPUs (AMD EPYC, Intel Xeon).", "a search by a learned potential (OrbMol-v2, with a cheap continuum), with single points and forces by B3LYP-D4 in C-PCM water in PySCF, 2 runs (14 to 16 atoms): 80 to 173 s each on 8 vCPUs (AMD EPYC).", "relaxation of the likeliest forms by B3LYP-D4 in C-PCM water, in PySCF (3 atoms): 17 s on 4 vCPUs (AMD EPYC).", "vibrations by B3LYP-D4 in C-PCM water, in PySCF, 6 runs (3 to 14 atoms): 5 to 311 s each on 4 vCPUs (AMD EPYC, Intel Xeon).", "def2-TZVPD single points in PySCF, in four functionals in SMD water, and in ωB97M-V also in C-PCM and a vacuum, 10 runs (1 to 16 atoms): 8 to 224 s each on 4 vCPUs (AMD EPYC).", "vibrations by B3LYP-D4 in C-PCM water, in PySCF (16 atoms): 170 s on 16 vCPUs (AMD EPYC).", "a search of outer waters by a learned potential (OrbMol-v2, with a cheap continuum), 10 runs (37 to 52 atoms): 409 to 1,104 s each on 32 vCPUs (AMD EPYC, Intel Xeon).", "relaxation with outer waters by B3LYP-D4 in C-PCM water, in PySCF, 10 runs (37 to 52 atoms): 219 to 1,188 s each on 16 vCPUs (AMD EPYC, Intel Xeon).", "def2-TZVPD single points in PySCF, in three functionals in SMD water, 7 runs (44 to 52 atoms): 534 to 1,017 s each on 16 vCPUs (AMD EPYC, Intel Xeon).", "vibrations with outer waters by B3LYP-D4 in C-PCM water, in PySCF, 8 runs (37 to 49 atoms): 590 to 1,786 s each on 32 vCPUs (AMD EPYC, Intel Xeon).", "single point by B3LYP-D4 in C-PCM water, in PySCF (1 atoms): 10 s on 4 vCPUs (AMD EPYC).", "def2-TZVPD single points in PySCF, in three functionals in SMD water, 3 runs (37 atoms): 510 to 528 s each on 8 vCPUs (AMD EPYC)."]}